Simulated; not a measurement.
{"formula": "CsNaPbO3", "space_group": "Cmcm", "property": "orbital make-up of the electronic states", "method": {"name": "r²SCAN, with Löwdin's projections of the states", "program": "our DFT code", "known_error": "In our tests on 61 crystals, our DFT code and VASP agreed within 0.05 eV on a centre and 1 point on a share nine times in ten, but another choice of orbitals often changes a share by 10 to 60% of itself, and typically moves a centre by 0.1 eV, or by 0.3 for an early metal's d and 0.7 for a metal's p."}, "notes": ["Our DFT code projects the states on free atoms' orbitals, made orthogonal by Löwdin's method, and our own script averages over energy, so counts and shares are approximate.", "A shell's centre is the mean energy of the middle 80% of its filled states, over all its element's atoms, and its marks are the means around their 10% and 90% points. Its count includes its share of the bonds, so a formally empty shell has one too.", "What a shell has below the lowest energy that is counted, as in the 2s bands of N, O and F, is left out, so its count can be short.", "Energies are from the valence-band top, and states are counted down to −12 eV, or −17 for Cs 5p and Pb 6s. A shell may have gaps between its marks, so its centre is a mean and needn't be a level. Weight in a distant band can pull a mark far out, and the centre too.", "The shares of the highest filled and the lowest empty state are means over any states that are degenerate with them. Those within 0.3 eV can differ, since a flatter band nearby can outweigh that state.", "The empty d shell of Cs isn't projected on, so the other atoms' shares take in part of that weight.", "These states are calculated without spin–orbit coupling, which would split Cs 5p and Pb 6p.", "The remaining notes are on the crystal's structure and ground state.", "The gap in r²SCAN is typically 20 to 30% too narrow, by our tests."], "caution": "Some of these results are doubtful; see the notes after them.", "values": {"filled_shells": {"Cs 5p": {"electrons_per_atom": 5.9, "centre_eV": -6.96, "lower_mark_eV": -7.3, "upper_mark_eV": -6.3}, "Pb 6s": {"electrons_per_atom": 1.0, "centre_eV": -6.55, "lower_mark_eV": -7.4, "upper_mark_eV": -5.9}, "Pb 6p": {"electrons_per_atom": 1.0, "centre_eV": -2.72, "lower_mark_eV": -5.0, "upper_mark_eV": -1.6}, "O 2p": {"electrons_per_atom": 5.0, "centre_eV": -1.38, "lower_mark_eV": -3.9, "upper_mark_eV": -0.3}}, "shares_within_0.3_eV_of_the_valence_band_top_percent": {"O 2p": 93, "Pb 6p": 1, "the rest": 6}, "shares_within_0.3_eV_of_the_conduction_band_bottom_percent": {"O 2p": 40, "Pb 6s": 18, "Pb 6p": 2, "the rest": 40}, "shares_of_the_highest_filled_state_percent": {"O 2p": 91, "Pb 6p": 1, "the rest": 8}, "shares_of_the_lowest_empty_state_percent": {"O 2p": 36, "Pb 6s": 16, "Pb 6p": 2, "the rest": 46}}, "structure": {"cell": {"a": 6.194, "b": 11.79, "c": 6.044}, "sites": [["Cs", "4c", 0, 0.2349, 0.25], ["Na", "4c", 0, 0.9257, 0.25], ["Pb", "4c", 0, 0.5587, 0.25], ["O", "4c", 0, 0.7312, 0.25], ["O", "8e", 0.2706, 0, 0]], "relaxed_in": "r²SCAN", "starting_structure": "a calculated one from the Alexandria database"}, "ground_state": {"method": "r²SCAN", "program": "our DFT code", "energy_above_hull_meV_per_atom": 38, "magnetic_order": "none"}, "notes_on_the_results": {"notes": ["The highest energy at which Cs 5p holds most of the states is −6.52 eV, with no empty range between that and the next filled states.", "The rest of the states lies in shells that aren't named, such as most elements' outer s, or in no orbital, as between the atoms. At the conduction-band bottom it is so large that the named shells are a poor description. Most metals' empty p shells aren't projected on, so their neighbours' counts and shares take in part of that weight."]}, "run_times": {"this_property": ["Our DFT code, r²SCAN single point with density of states (12 atoms, 100 k-points, 900-point k-mesh for the density of states): 8 s on 16 vCPUs (AMD EPYC)."]}}